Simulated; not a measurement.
{"formula": "La5GeTe4", "space_group": "I4/m", "property": "orbital make-up of the electronic states", "method": {"name": "r²SCAN+rVV10, with Löwdin's projections of the states", "program": "our DFT code", "known_error": "In our tests on 61 crystals, our DFT code and VASP agreed within 0.05 eV on a centre and 1 point on a share nine times in ten, but another choice of orbitals often changes a share by 10 to 60% of itself, and typically moves a centre by 0.1 eV, or by 0.3 for an early metal's d and 0.7 for a metal's p."}, "notes": ["Our DFT code projects the states on free atoms' orbitals, made orthogonal by Löwdin's method, and our own script averages over energy, so counts and shares are approximate.", "A shell's centre is the mean energy of the middle 80% of its filled states, over all its element's atoms, and its marks are the means around their 10% and 90% points. Its count includes its share of the bonds, so a formally empty shell has one too.", "Energies are from the Fermi level, and states are counted down to −12 eV, or −17 for La 5d, Ge 4s, Ge 4p, Te 5s and Te 5p. A shell may have gaps between its marks, so its centre is a mean and needn't be a level. Weight in a distant band can pull a mark far out, and the centre too.", "Densities of states are of both spins, and are converged to about 5%, except beside narrow peaks and in dips. Those at the Fermi level are averaged over about 0.1 eV, so beside a steep edge they take in its tail.", "The rest of the states lies in shells that aren't named, such as most elements' outer s, or in no orbital, as between the atoms. Most metals' empty p shells aren't projected on, so their neighbours' counts and shares take in part of that weight.", "The d shell of La is wide enough to take in part of the neighbours' states, so its weight in the filled states and at the Fermi level can be too high.", "The f shell of La is empty in the free atom, so its count is mixed in from other states, and its weight in the filled states and at the Fermi level depends much on the projection.", "These states are calculated without spin–orbit coupling, which would split Te 5p."], "values": {"filled_shells": {"La 5d": {"electrons_per_atom": 2.1, "centre_eV": null, "lower_mark_eV": null, "upper_mark_eV": -0.4}, "La 4f": {"electrons_per_atom": 0.2, "centre_eV": -2.05, "lower_mark_eV": -4.2, "upper_mark_eV": -0.1}, "Ge 4s": {"electrons_per_atom": 1.4, "centre_eV": -7.84, "lower_mark_eV": -8.0, "upper_mark_eV": -7.4}, "Ge 4p": {"electrons_per_atom": 3.0, "centre_eV": -1.62, "lower_mark_eV": -2.3, "upper_mark_eV": -1.3}, "Te 5s": {"electrons_per_atom": 1.6, "centre_eV": -12.12, "lower_mark_eV": -12.4, "upper_mark_eV": -11.9}, "Te 5p": {"electrons_per_atom": 4.4, "centre_eV": -3.87, "lower_mark_eV": -4.7, "upper_mark_eV": -3.1}}, "states_at_the_fermi_level_per_eV_per_atom": 0.53, "mean_states_per_eV_per_atom_in_ranges_from_the_fermi_level": {"−1.5 to 0 eV": 0.31, "−0.3 to 0 eV": 0.43, "0 to 0.3 eV": 0.61, "0 to 1.5 eV": 1.74}, "shares_at_the_fermi_level_percent": {"La 5d": 73, "La 4f": 14, "Te 5p": 5, "Ge 4p": 3, "the rest": 5}, "states_at_the_fermi_level_per_eV_per_atom_of_its_element": {"La 5d": 0.78, "La 4f": 0.15, "Ge 4s": 0.003, "Ge 4p": 0.14, "Te 5s": 0.004, "Te 5p": 0.067}}, "structure": {"cell": {"a": 10.174, "c": 6.419}, "sites": [["La", "2a", 0, 0, 0], ["La", "8h", 0.2178, 0.4028, 0], ["Ge", "2b", 0, 0, 0.5], ["Te", "8h", 0.0941, 0.6963, 0]], "relaxed_in": "r²SCAN+rVV10", "starting_structure": "a calculated one from the Alexandria database"}, "ground_state": {"method": "r²SCAN+rVV10", "program": "our DFT code", "energy_above_hull_meV_per_atom": 7, "magnetic_order": "none"}, "notes_on_the_results": {"notes": ["Part of La 5d lies far down, among the s bands, which pull its lower mark down to −8.0 eV, and can pull its centre too, which comes out at −2.86 eV, so neither is given as a value.", "Within 1.5 eV of the Fermi level the density of states, per eV and atom and averaged over about 0.1 eV, is highest (8.88) at the upper end of that range. Within 1.5 eV of the Fermi level it is lowest (0.055) at −1.15 eV."]}, "run_times": {"this_property": ["Our DFT code, r²SCAN+rVV10 single point with density of states (10 atoms, 7×7×7 k-mesh, 12×12×12 k-mesh for the density of states): 55 s on 16 vCPUs (AMD EPYC)."]}}